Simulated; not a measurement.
{"formula": "Rh2(SeO3)3", "space_group": "P6_3/m", "property": "lattice thermal conductivity", "of": {"temperature_K": 600}, "method": {"name": "the phonons' Boltzmann equation with three-phonon, four-phonon and isotope scattering, and wave-like tunnelling between branches, on forces from r²SCAN", "program": "The DFT code, phono3py 4.13 and FourPhonon 1.3, with our own scripts for the force constants", "known_error": "In our test of r²SCAN near 300 K on 7 crystals with such strongly damped phonons, it was typically a factor of 1.4 from the measured value, and mostly too low."}, "notes": ["The crystal is taken as perfectly ordered, and any mixing of its elements on one kind of site, as in a solid solution, would usually lower the conductivity, and greatly if their masses differ widely.", "The conductivity is a mean over directions, for the perfect lattice as it is at 0 K, whether or not that survives to this temperature.", "The force constants were fitted to the forces in 50 randomly displaced supercells, with Born charges found by perturbation theory with r²SCAN.", "The strongest bonds set the cubic forces' share, which says little of a loosely held atom.", "The carriers' medians are weighted by the heat that each mode carries, and that of the free path needn't be the product of the other two. These medians follow whichever modes still carry the heat, so more scattering can raise them.", "The carriers' speed along a direction is only its part that way, and the figures that name no direction are of the mean.", "Branches are counted from the lowest at each wavevector.", "The phonons' mesh has 175 wavevectors, and a listed mode's share of the heat is that of all its equivalent wavevectors together. The modes nearest Γ also stand for the longer waves that the mesh misses, so their shares, and those of the lowest frequencies, depend on the mesh.", "Tunnelling between branches is in the conductivity, and is left out of the shares of the heat and of the medians.", "An element's sites are numbered in the order in which the structure lists them.", "Wavevectors q are in the reciprocal axes of the conventional cell.", "The remaining notes are on the crystal's structure and ground state.", "In our tests on compounds of Rh, Ir, Pd, Pt or Au with oxygen or a halogen, the gap in r²SCAN was typically 30 to 50% narrower than HSE06's, which may itself be too wide."], "caution": "Some of these results are doubtful; see the notes after them.", "structure": {"cell": {"a": 7.854, "c": 7.482}, "sites": [["Rh", "4f", "1/3", "2/3", 0.0632], ["Se", "6h", 0.3135, 0.0411, 0.25], ["O", "6h", 0.11, 0.5366, 0.25], ["O", "12i", 0.1823, 0.7701, 0.569]], "relaxed_in": "r²SCAN", "starting_structure": "a calculated one from the Open Quantum Materials Database"}, "values": {"conductivity_W_per_m_K": 3.3, "conductivity_by_axis_W_per_m_K": {"a": 2.0, "b": 2.0, "c": 5.7}, "isotopically_pure_conductivity_W_per_m_K": 3.3, "conductivity_in_100_nm_grains_W_per_m_K": 2.3, "conductivity_by_axis_within_one_100_nm_grain_W_per_m_K": {"a": 1.4, "b": 1.4, "c": 4.0}, "frequency_below_which_heat_is_carried_in_100_nm_grains_cm-1": {"50%": 47, "90%": 141}, "percent_of_heat_by_the_lowest_three_branches_in_100_nm_grains": 76, "lattice_thermal_diffusivity_mm2_per_s": 1.2, "isochoric_heat_capacity_MJ_per_m3_K": 2.66, "heat_carriers": {"median_free_path_nm": 33, "median_speed_km_per_s": 2.4, "median_lifetime_ps": 13, "percent_of_heat_capacity_that_carries_half_the_heat": 0.58}, "heat_carriers_along_the_best_direction": {"median_speed_km_per_s": 2.5, "median_lifetime_ps": 12, "percent_of_heat_capacity_that_carries_half_the_heat": 0.46}, "heat_carriers_along_the_worst_direction": {"median_speed_km_per_s": 1.5, "median_lifetime_ps": 18, "percent_of_heat_capacity_that_carries_half_the_heat": 0.25}, "frequency_below_which_heat_is_carried_cm-1": {"50%": 43, "90%": 94}, "percent_of_heat_by_frequency_cm-1": {"0 to 20": 7, "20 to 40": 39, "40 to 60": 24, "60 to 80": 14, "80 to 100": 6, "100 to 120": 1, "120 to 140": 1, "140 to 160": 1, "160 to 180": 1, "over 180": 5}, "percent_of_heat_by_branch": {"1": 23, "2": 25, "3": 34, "4": 2, "5": 5, "6": 1, "7 to 84": 8}, "modes_that_carry_the_most_heat": [{"branch": 3, "at": "q = (0, 0, 1/7)", "equivalent_wavevectors": 2, "frequency_cm-1": 32, "speed_km_per_s": 4.9, "lifetime_ps": 74, "percent_of_heat": 9.1}, {"branch": 3, "at": "q = (1/5, 0, 1/7)", "equivalent_wavevectors": 12, "frequency_cm-1": 47, "speed_km_per_s": 4.0, "lifetime_ps": 14, "percent_of_heat": 8.8}, {"branch": 2, "at": "q = (1/5, 0, 1/7)", "equivalent_wavevectors": 12, "frequency_cm-1": 27, "speed_km_per_s": 2.3, "lifetime_ps": 26, "percent_of_heat": 5.4}, {"branch": 1, "at": "q = (1/5, 0, 1/7)", "equivalent_wavevectors": 12, "frequency_cm-1": 24, "speed_km_per_s": 2.2, "lifetime_ps": 26, "percent_of_heat": 5.1}, {"branch": 3, "at": "q = (1/5, 0, 0)", "equivalent_wavevectors": 6, "frequency_cm-1": 33, "speed_km_per_s": 3.1, "lifetime_ps": 21, "percent_of_heat": 5.1}, {"branch": 2, "at": "q = (1/5, 0, 0)", "equivalent_wavevectors": 6, "frequency_cm-1": 25, "speed_km_per_s": 2.5, "lifetime_ps": 31, "percent_of_heat": 4.8}, {"branch": 3, "at": "q = (1/5, 0, 2/7)", "equivalent_wavevectors": 12, "frequency_cm-1": 70, "speed_km_per_s": 4.1, "lifetime_ps": 8.0, "percent_of_heat": 4.1}, {"branch": 1, "at": "q = (1/5, 0, 0)", "equivalent_wavevectors": 6, "frequency_cm-1": 18, "speed_km_per_s": 1.8, "lifetime_ps": 48, "percent_of_heat": 3.8}], "heat_capacity_weighted_anharmonic_linewidth_percent_of_frequency": 4.2, "cubic_forces_at_classical_thermal_displacements_percent_of_harmonic": 22, "four_phonon_percent_of_heat_carrying_phonons_scattering": 15, "tunnelling_percent_of_conductivity": 11}, "ground_state": {"method": "r²SCAN", "program": "dft", "energy_above_hull_meV_per_atom": 13, "magnetic_order": "none"}, "notes_on_the_results": {"notes": ["The conductivity would be 17% higher without four-phonon scattering, and 1% lower in the relaxation-time approximation.", "Our own correction for the longest sound waves, which phono3py's mesh samples poorly, gives 15% of the conductivity.", "The grains' walls are taken to scatter every phonon. The conductivity in grains includes 0.37 W/(m K) of tunnelling, which was calculated again with the walls' scattering added to the modes' widths. The values by axis within one grain include tunnelling.", "Tunnelling isn't calculated again for the mean values without four-phonon scattering and with one isotope of each element, but is held at 0.37 W/(m K).", "By the fitted force constants, the lowest optical mode at Γ is 91 cm⁻¹, moving the atoms mostly along c, with 44% of its kinetic energy on O (39% on O2), 40% on Rh and 16% on Se; and the lowest mode of the waves that double the cell, at M, is 35 cm⁻¹, moving the atoms mostly perpendicular to c, with 38% of its kinetic energy on Se, 37% on Rh and 24% on O (17% on O2). Under 40 cm⁻¹ the fit can be off by tens of cm⁻¹, and can hide a weak instability. A mode can be low because its atoms are heavy, so these shares needn't show which atom is held most loosely.", "At 600 K its phonons are strongly damped. Heat then also shifts their frequencies, which is left out, and can change the value by a third or more.", "A separate calculation of its harmonic spectrum, by frozen waves, found no imaginary mode at its own wavevectors."]}, "run_times": {"this_property": ["Drawing of randomly displaced supercells: 3 s on 4 vCPUs (AMD EPYC).", "r²SCAN single point, 54 runs: from 23 s (84 atoms, 12 k-points) to 2.1 min (140 atoms, 12 k-points) on 16 vCPUs, summing to 43 min.", "r²SCAN DFPT permittivity and Born charges with their ground state (28 atoms, 4×4×4 k-mesh, further k-points of its own for the field's response): 36 s on 16 vCPUs (Intel Xeon).", "phono3py and FourPhonon, phonon Boltzmann transport with three-phonon scattering and randomly sampled four-phonon processes, after a fit of force constants to given forces (28 atoms, 175 three-phonon q-points): 3.8 min on 16 vCPUs (AMD EPYC).", "Together these used 13 vCPU-hours."]}}